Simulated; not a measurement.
{"material": "amorphous SiO₂/largely crystalline HfO₂ with an oxide layer of 50% B and 50% Ba, at 10.9×10¹⁴ cations/cm²", "family": "thinner and thicker dipole layers between amorphous silica and largely crystalline hafnia", "design": {"dopant": "B", "codopant": "Ba", "share": 50, "cations": 12}, "added_cations_1e14_per_cm2": {"B": 5.44, "Ba": 5.44}, "method": "Learned potentials made this structure. NEP89 quenched the two films, and PET-MAD relaxed them, and then, with every mass set to 25 u, melted the middle of the stack at 5000 K, held it at 3200 K for 4.5 ps, cooled it to 1400 K in 9 ps and then to 100 K, and relaxed it. r²SCAN at 500 eV (PAW, Γ point, dipole correction) then relaxed it for up to 12 steps, towards 0.12 eV/Å. Atoms tagged 0 stayed where the potentials put them, and those tagged 2 moved as one body. The undoped stacks' and crystalline oxides' values were calculated beforehand in the DFT code, with the same PAW files. A threshold shift is the vacuum step of a blank, which is the same stack with a layer of HfO₂, less this stack's. The blank's layer has as many cations as this one. What HSE06 adds to the blank is taken from a blank with eight. No cell was tested for whether bonds still join the silica to the hafnia.", "check_against_measurements": "At this dose the method failed its check. With La, Al and Y, mean shifts from the blank were 0.37 V off, where predicting no shift gives 0.29, though the three came out in the measured order. From the stack with no layer, which wasn't the check's zero, they were 0.20 V off. The measured values were interpolated or scaled from other doses, and the other elements and quantities are unchecked at this one. No measured shift was compared for B. No measured shift was compared for Ba.", "limits": "There is no silicon channel, gate metal or fixed charge, and the layer was put at the interface by hand. The potentials have no explicit long-range electrostatics. PET-MAD's energies favour large dipoles more than r²SCAN's do, so it probably exaggerates differences between layers. The slab's free faces can set its gap. The melt's height is fixed by an assumed volume for each oxide, which the added thickness mostly repeats.", "note": "This is one small glass. Its step scatters from glass to glass by 0.6 to 1.2 V, depending on the layer, so only the mean of many is a prediction. A state's shares are as the DFT code divides it among the atoms, and another division would give other shares.", "zero_of_the_shifts": "The blank only adds HfO₂ to HfO₂, which should shift nothing, yet its vacuum step lies 0.41 ± 0.05 V from that of the stack with no layer, for an unknown cause. So the zero of these shifts is unsure by about that much, and those from the blank were mostly more negative than the measured ones.", "threshold_shift_of_all_cells_V": {"mean": -1.171, "standard_error": 0.091, "cells": 126, "mean_from_the_stack_with_no_layer": -0.758}, "r2SCAN": {"vacuum_step_hafnia_less_silica_eV": -1.257, "slab_gap_eV": 3.569, "highest_filled_state_shares": {"O": 0.93, "Si": 0.0, "Hf": 0.0, "B": 0.02, "Ba": 0.05}, "lowest_empty_state_shares": {"O": 0.37, "Si": 0.02, "Hf": 0.57, "B": 0.04, "Ba": 0.0}, "threshold_shift_V": -0.307, "largest_force_left_eV_per_angstrom": 0.041, "dopants": {"B": {"effective_coordination_number": 2.93, "oxygen_bond_angstrom": 1.373, "share_of_its_oxygens_on_Si": 0.12, "share_of_its_oxygens_on_Hf": 0.65}, "Ba": {"effective_coordination_number": 5.74, "oxygen_bond_angstrom": 2.697, "share_of_its_oxygens_on_Si": 0.55, "share_of_its_oxygens_on_Hf": 0.41}}, "Si_O_Si_bridges": 42, "oxygens_on_one_Si": 12, "O_O_bonds": 0}, "structure_from_the_learned_potentials": {"cell_angstrom": [10.5, 10.5, 31.0], "elements": "O O O O O O Si O O O O O Si Si O O Si O O Si O O Si Si O O O Si O Si Si O O O O O Si O O O Si O O Si Si Si O Si Si Si Si Si O O Si Si O O O O O Si O O Si O O O O O O O Hf O Hf Hf O Hf Hf Hf O Hf O O O O O O O Hf Hf O Hf Hf O O O O Hf O O O Hf O O O O Hf O O O O O Hf O O O Hf Hf Hf O Hf O O O Hf Hf O O O O O O O O O O Hf Hf O O O Hf O B O O O O O B Ba O Ba O O O B Ba O B Ba O O O Ba B Ba B O O", "tags": "110111010000111101000011111101010110011010100010111110011111100110000001211121212222122121212111212211212112111221112111122221221122122221211122111111111111111111111111111", "positions_angstrom": [[9.354, 5.331, 10.971], [3.208, 1.222, 13.451], [5.738, 10.232, 6.575], [5.012, 6.78, 11.61], [1.202, 4.618, 10.042], [4.876, 9.822, 10.865], [6.43, 6.566, 7.804], [1.139, 5.916, 12.28], [1.25, 0.537, 7.689], [0.655, 1.933, 5.568], [3.642, 8.702, 7.014], [6.142, 5.999, 9.325], [6.75, 2.175, 10.674], [4.727, 6.2, 10.139], [10.057, 1.366, 9.412], [6.942, 8.67, 12.248], [0.728, 7.141, 8.205], [5.125, 1.957, 10.427], [9.621, 7.134, 5.658], [8.644, 1.46, 8.543], [10.139, 5.967, 7.962], [3.02, 0.403, 5.896], [2.52, 3.76, 10.316], [9.57, 0.203, 16.566], [0.622, 1.217, 12.671], [8.991, 4.004, 15.961], [7.298, 6.033, 12.438], [1.771, 5.492, 13.76], [0.461, 9.756, 5.463], [6.244, 7.237, 12.654], [0.999, 1.764, 8.725], [3.839, 4.773, 10.234], [2.16, 6.698, 7.552], [0.708, 7.125, 9.876], [7.103, 3.613, 11.457], [4.944, 6.432, 7.089], [1.363, 0.512, 6.072], [7.605, 2.398, 9.335], [8.487, 0.833, 17.565], [7.773, 0.113, 8.317], [4.193, 0.512, 10.116], [8.379, 9.39, 6.146], [7.224, 0.904, 11.544], [7.14, 9.61, 7.203], [4.124, 10.233, 6.953], [3.674, 7.267, 7.724], [9.863, 0.942, 15.134], [10.28, 2.947, 6.553], [0.421, 5.795, 10.815], [10.241, 0.267, 13.664], [2.202, 1.5, 12.26], [8.185, 4.777, 11.977], [8.879, 4.194, 13.306], [0.056, 8.493, 7.609], [9.87, 8.713, 6.156], [7.259, 10.219, 12.67], [0.546, 0.379, 17.36], [2.682, 0.591, 10.953], [2.412, 3.094, 11.81], [3.225, 4.917, 13.982], [9.433, 6.424, 14.757], [9.252, 5.818, 6.606], [8.962, 2.128, 7.091], [8.834, 10.25, 13.08], [9.539, 4.759, 14.687], [9.746, 4.379, 5.962], [3.961, 7.389, 9.319], [6.796, 8.162, 7.867], [7.65, 5.815, 7.011], [4.055, 0.388, 8.446], [0.745, 3.134, 7.868], [2.37, 2.422, 9.39], [5.235, 6.67, 24.007], [7.163, 2.077, 19.687], [3.51, 2.759, 21.221], [9.392, 7.631, 18.048], [5.234, 2.786, 25.48], [7.066, 8.454, 21.393], [3.485, 4.082, 25.11], [1.774, 5.935, 20.04], [1.735, 2.786, 25.483], [6.986, 9.333, 25.108], [10.485, 0.303, 23.722], [6.985, 2.832, 23.526], [0.853, 7.614, 17.099], [5.238, 8.038, 25.478], [5.235, 10.478, 25.532], [5.184, 1.414, 21.778], [3.483, 2.831, 23.525], [5.045, 5.611, 20.256], [3.485, 9.332, 25.108], [8.817, 9.554, 21.447], [6.983, 4.082, 25.11], [10.382, 2.782, 21.378], [5.264, 9.481, 21.979], [8.792, 4.124, 21.704], [3.485, 0.304, 23.718], [3.213, 2.734, 19.192], [8.733, 6.668, 24.008], [10.488, 8.083, 23.522], [1.604, 9.526, 21.501], [8.649, 1.607, 21.828], [10.485, 9.33, 25.109], [1.74, 2.026, 21.842], [3.486, 5.555, 23.721], [0.628, 9.43, 13.945], [7.456, 7.732, 17.368], [1.735, 6.668, 24.006], [7.825, 7.412, 19.626], [3.852, 10.443, 20.464], [1.849, 6.964, 14.505], [8.736, 8.037, 25.479], [8.735, 10.479, 25.537], [8.923, 5.609, 20.324], [4.68, 4.453, 18.408], [3.143, 8.287, 16.785], [10.486, 2.83, 23.528], [8.473, 0.56, 19.87], [10.492, 8.447, 21.484], [7.066, 3.136, 21.353], [1.678, 6.951, 21.891], [5.236, 1.419, 24.007], [3.486, 8.081, 23.523], [1.735, 5.228, 25.533], [5.235, 5.228, 25.535], [0.201, 7.867, 15.083], [1.735, 1.418, 24.01], [8.736, 2.787, 25.483], [9.45, 9.081, 16.309], [7.026, 4.896, 20.071], [8.731, 5.228, 25.536], [6.984, 5.554, 23.72], [0.303, 4.5, 20.311], [6.989, 8.083, 23.522], [1.735, 8.036, 25.477], [6.988, 0.306, 23.72], [1.736, 10.478, 25.535], [3.303, 8.543, 21.463], [10.484, 4.082, 25.112], [10.14, 1.791, 19.704], [5.45, 6.927, 21.742], [8.74, 6.959, 21.888], [8.737, 1.42, 24.011], [10.483, 5.554, 23.722], [3.414, 3.975, 18.608], [6.827, 9.805, 19.893], [2.347, 4.834, 18.297], [5.228, 3.912, 21.487], [3.104, 4.744, 20.91], [6.237, 0.057, 13.894], [6.9, 7.353, 18.531], [3.734, 9.214, 13.053], [5.585, 0.622, 16.15], [0.303, 3.3, 17.614], [10.025, 9.545, 19.077], [5.521, 7.324, 14.062], [5.637, 7.006, 18.742], [2.013, 8.372, 17.442], [4.341, 6.246, 16.02], [0.032, 7.159, 19.876], [0.648, 9.978, 18.395], [6.88, 2.963, 17.172], [9.294, 5.683, 18.264], [3.378, 7.229, 19.934], [6.378, 2.322, 14.73], [4.874, 9.832, 18.054], [6.067, 1.026, 14.963], [4.837, 3.311, 13.083], [4.86, 0.131, 21.337], [1.839, 9.287, 18.5], [0.678, 4.54, 14.545]]}, "structure_after_r2SCAN": {"cell_angstrom": [10.5, 10.5, 31.0], "elements": "O O O O O O Si O O O O O Si Si O O Si O O Si O O Si Si O O O Si O Si Si O O O O O Si O O O Si O O Si Si Si O Si Si Si Si Si O O Si Si O O O O O Si O O Si O O O O O O O Hf O Hf Hf O Hf Hf Hf O Hf O O O O O O O Hf Hf O Hf Hf O O O O Hf O O O Hf O O O O Hf O O O O O Hf O O O Hf Hf Hf O Hf O O O Hf Hf O O O O O O O O O O Hf Hf O O O Hf O B O O O O O B Ba O Ba O O O B Ba O B Ba O O O Ba B Ba B O O", "tags": "110111010000111101000011111101010110011010100010111110011111100110000001211121212222122121212111212211212112111221112111122221221122122221211122111111111111111111111111111", "positions_angstrom": [[9.437, 5.382, 10.948], [3.278, 1.311, 13.465], [5.738, 10.232, 6.575], [5.09, 6.811, 11.598], [1.258, 4.645, 9.997], [5.014, 9.812, 10.827], [6.43, 6.566, 7.804], [1.278, 5.946, 12.22], [1.25, 0.537, 7.689], [0.655, 1.933, 5.568], [3.642, 8.702, 7.014], [6.142, 5.999, 9.325], [6.858, 2.189, 10.644], [4.748, 6.223, 10.143], [10.057, 1.361, 9.409], [7.123, 8.66, 12.144], [0.728, 7.141, 8.205], [5.231, 1.96, 10.43], [9.621, 7.134, 5.658], [8.644, 1.46, 8.543], [10.139, 5.967, 7.962], [3.02, 0.403, 5.896], [2.566, 3.779, 10.279], [9.906, 0.364, 16.423], [0.72, 1.326, 12.513], [9.239, 4.125, 15.92], [7.361, 6.006, 12.429], [1.975, 5.59, 13.682], [0.461, 9.756, 5.463], [6.365, 7.27, 12.59], [0.999, 1.764, 8.725], [3.887, 4.789, 10.212], [2.16, 6.698, 7.552], [0.749, 7.16, 9.862], [7.269, 3.586, 11.467], [4.944, 6.432, 7.089], [1.363, 0.512, 6.072], [7.624, 2.462, 9.267], [8.853, 0.967, 17.464], [7.773, 0.113, 8.317], [4.308, 0.504, 10.107], [8.379, 9.39, 6.146], [7.415, 0.871, 11.378], [7.14, 9.61, 7.203], [4.124, 10.233, 6.953], [3.674, 7.267, 7.724], [10.07, 1.079, 14.969], [10.28, 2.947, 6.553], [0.504, 5.824, 10.789], [10.394, 0.356, 13.518], [2.324, 1.562, 12.229], [8.307, 4.792, 11.972], [9.089, 4.282, 13.28], [0.056, 8.493, 7.609], [9.87, 8.713, 6.156], [7.429, 10.22, 12.537], [0.906, 0.583, 17.147], [2.846, 0.627, 10.97], [2.521, 3.152, 11.782], [3.427, 5.012, 13.908], [9.667, 6.539, 14.684], [9.252, 5.818, 6.606], [8.962, 2.128, 7.091], [8.995, 10.271, 12.987], [9.766, 4.877, 14.636], [9.746, 4.379, 5.962], [3.961, 7.389, 9.319], [6.796, 8.162, 7.867], [7.65, 5.815, 7.011], [4.055, 0.388, 8.446], [0.745, 3.134, 7.868], [2.365, 2.416, 9.395], [5.702, 6.862, 23.835], [7.606, 2.266, 19.543], [3.966, 2.946, 21.057], [9.83, 7.814, 17.917], [5.701, 2.978, 25.309], [7.527, 8.646, 21.232], [3.951, 4.274, 24.939], [2.22, 6.133, 19.869], [2.202, 2.978, 25.311], [7.453, 9.525, 24.936], [10.952, 0.495, 23.55], [7.452, 3.024, 23.354], [1.246, 7.829, 16.89], [5.704, 8.23, 25.306], [5.701, 10.67, 25.361], [5.632, 1.596, 21.6], [3.95, 3.023, 23.354], [5.501, 5.785, 20.099], [3.952, 9.524, 24.936], [9.276, 9.741, 21.278], [7.449, 4.274, 24.938], [10.848, 2.966, 21.202], [5.734, 9.678, 21.832], [9.259, 4.306, 21.545], [3.952, 0.496, 23.547], [3.606, 2.917, 19.036], [9.2, 6.86, 23.836], [10.955, 8.275, 23.35], [2.082, 9.708, 21.342], [9.113, 1.796, 21.664], [10.952, 9.522, 24.938], [2.202, 2.215, 21.68], [3.953, 5.747, 23.549], [0.843, 9.552, 13.768], [7.903, 7.882, 17.217], [2.201, 6.86, 23.834], [8.262, 7.582, 19.476], [4.334, 10.6, 20.271], [2.085, 7.093, 14.35], [9.202, 8.229, 25.307], [9.201, 10.671, 25.366], [9.383, 5.788, 20.176], [5.097, 4.624, 18.274], [3.522, 8.502, 16.471], [10.953, 3.022, 23.356], [8.912, 0.747, 19.711], [10.96, 8.649, 21.32], [7.525, 3.33, 21.196], [2.15, 7.137, 21.715], [5.703, 1.611, 23.836], [3.953, 8.273, 23.352], [2.201, 5.42, 25.362], [5.701, 5.42, 25.363], [0.442, 8.0, 14.914], [2.202, 1.61, 23.838], [9.203, 2.98, 25.311], [9.806, 9.248, 16.174], [7.479, 5.081, 19.933], [9.198, 5.42, 25.365], [7.45, 5.746, 23.549], [0.776, 4.692, 20.173], [7.455, 8.275, 23.351], [2.201, 8.229, 25.305], [7.454, 0.498, 23.548], [2.203, 10.67, 25.364], [3.78, 8.723, 21.288], [10.951, 4.274, 24.94], [10.58, 1.988, 19.526], [5.885, 7.124, 21.572], [9.215, 7.149, 21.727], [9.204, 1.612, 23.839], [10.949, 5.746, 23.551], [3.823, 4.156, 18.466], [7.265, 9.987, 19.738], [2.773, 5.025, 18.116], [5.678, 4.096, 21.336], [3.561, 4.934, 20.72], [6.413, 0.13, 13.739], [7.344, 7.507, 18.373], [3.876, 9.285, 13.116], [6.012, 0.741, 16.033], [0.714, 3.48, 17.434], [10.497, 9.743, 18.917], [5.694, 7.438, 14.014], [6.078, 7.161, 18.574], [2.411, 8.601, 17.166], [4.585, 6.303, 15.963], [0.487, 7.358, 19.722], [1.077, 10.189, 18.184], [7.175, 3.028, 17.012], [9.793, 5.869, 18.118], [3.82, 7.432, 19.731], [6.633, 2.418, 14.504], [5.292, 9.878, 17.881], [6.365, 1.125, 14.794], [4.948, 3.366, 12.989], [5.332, 0.309, 21.156], [2.285, 9.519, 18.227], [0.908, 4.653, 14.52]]}, "run_times": ["melt and quench of 2 cells with the learned potential PET-MAD, 64 runs (171 atoms): 2,115 to 7,243 s each on 4 vCPUs (AMD EPYC, Intel Xeon).", "r²SCAN relaxation, 126 runs (171 atoms): 145 to 894 s each on 16 vCPUs (AMD EPYC, Intel Xeon).", "HSE06 single point, 4 runs (171 atoms): 556 to 896 s each on 16 vCPUs (AMD EPYC, Intel Xeon)."]}